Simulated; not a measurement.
{"formula": "Cs2ZnSiS4", "space_group": "Fddd", "property": "refractive index and optical absorption", "method": {"name": "r²SCAN+rVV10 by independent particles, moved to HSE06's gap, without excitons, local fields, phonons or spin–orbit coupling", "program": "dft", "known_error": "In our tests on 54 crystals with direct gaps over 1.2 eV, it missed the refractive index measured below the gap by 3% on average, while Abbe numbers were about a quarter too high, and absorption near the edge was often only half the measured."}, "notes": ["The remaining notes are on the crystal's structure and ground state.", "The gap in r²SCAN+rVV10 is typically 20 to 30% too narrow, by our tests."], "caution": "The crystal's structure or ground state is in some doubt; see the notes after the results.", "values": {"refractive_index_at_long_wavelengths": 1.96, "electronic_permittivity": 3.82, "refractive_index_at_589_nm": 2.01, "refractive_index_at_589_nm_by_polarisation": {"along a": 2.08, "along b": 1.97, "along c": 1.97}, "birefringence_at_long_wavelengths": 0.099, "birefringence_at_589_nm": 0.11, "abbe_number": 27, "onset_of_direct_absorption_at_1_per_μm_eV": 4.83, "onset_above_band_gap_eV": 0.38, "onset_of_direct_absorption_at_10_per_μm_eV": 5.41, "direct_absorption_at_589_nm_per_μm": 0, "efficiency_of_an_ideal_solar_cell_0.5_μm_thick_by_direct_absorption_percent": 0.0}, "structure": {"origin_choice": 2, "cell": {"a": 5.788, "b": 13.348, "c": 24.354}, "sites": [["Cs", "16g", 0.125, 0.125, 0.3012], ["Zn", "8a", 0.125, 0.125, 0.125], ["Si", "8b", 0.125, 0.125, 0.625], ["S", "32h", 0.0994, 0.285, 0.8257]], "relaxed_in": "r²SCAN+rVV10", "starting_structure": "a calculated one from the Alexandria database"}, "ground_state": {"method": "r²SCAN+rVV10", "program": "dft", "energy_above_hull_meV_per_atom": 10, "magnetic_order": "none"}, "notes_on_the_results": {"notes": ["Every transition is moved up by 0.73 eV, which makes the least direct gap 4.52 eV, as in HSE06. The band gap in HSE06 is 4.45 eV, and without phonons nothing is absorbed between the two.", "The transition across r²SCAN+rVV10's least direct gap, at Γ, is forbidden or nearly so: its Kane energy 2|p|²/m is under 0.01 eV. The first transition at that point whose mean Kane energy is 1 eV or more lies 0.47 eV higher.", "Direct absorption that is under 1 per μm, but can still matter in a thick piece, begins at the least direct gap of 4.52 eV.", "The polarisations' onsets lie close together: their spread, from where one reaches 1 per μm to where all do, is 0.06 eV.", "Up to 12 eV, the mean ε₂, smoothed by 0.1 eV, has peaks of 7.1 at 7.2 eV and 7.1 at 8.3 eV.", "The onsets share the error of HSE06's gap. In our tests on crystals other than halides to which it gave 4 to 6 eV, HSE06 missed 14 measured band gaps by 0.4 eV on average, nearly always too narrow, and 28 edges of absorption by as much, either way.", "The remaining notes are on the crystal's structure and ground state.", "The crystal lies 10 meV per atom above another structure of this formula, one from our own calculations in space group C2."]}, "run_times": {"this_property": ["HSE06 single point with band energies (16 atoms, 15 k-points, bands at 7 k-points): 30 s on 16 vCPUs (Intel Xeon).", "r²SCAN+rVV10 single point with independent-particle optics (16 atoms, 48 k-points, 24-point k-mesh for the optics, 141 bands, k·p interpolation between the k-points): 44 s on 4 vCPUs (AMD EPYC).", "r²SCAN+rVV10 single point with independent-particle optics (16 atoms, 48 k-points, 1 k-point for the optics, 41 empty bands): 29 s on 4 vCPUs (AMD EPYC).", "Together these used 13 vCPU-minutes."]}}